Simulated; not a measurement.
{"formula": "Mg2RuAl3", "space_group": "P6_3/mmc", "property": "plasma frequency and Fermi velocity", "method": {"name": "r²SCAN", "program": "The DFT code and BoltzTraP2 26.3.1", "known_error": "In our tests on 28 metals, its plasma frequencies missed the measured ones by 13% in the median and were mostly too high, most of all in the magnets Fe and FeSn, at 1.7 and 2.6 times the measured."}, "notes": ["BoltzTraP2 interpolated the bands from 1440 irreducible k-points. The sums over the Fermi surface are at 300 K, without spin–orbit coupling. The plasma frequency is Drude's, unscreened. All electrons are taken to have one mean free path λ, which isn't calculated. Correlations that make electrons heavier are left out."], "values": {"plasma_frequency_eV": 4.55, "rms_fermi_velocity_1e5_m_per_s": 4.73, "resistivity_times_mean_free_path_1e-16_ohm_m2": 12.4, "lowest_plasma_frequency_eV": 3.55, "highest_plasma_frequency_eV": 6.09, "resistivity_times_mean_free_path_along_best_axis_1e-16_ohm_m2": 7.74, "resistivity_times_mean_free_path_along_worst_axis_1e-16_ohm_m2": 17.8}, "structure": {"cell": {"a": 5.264, "c": 8.359}, "sites": [["Mg", "4f", "1/3", "2/3", 0.0521], ["Ru", "2a", 0, 0, 0], ["Al", "6h", 0.8359, 0.6718, 0.25]], "relaxed_in": "r²SCAN", "starting_structure": "a calculated one from the Alexandria database"}, "ground_state": {"method": "r²SCAN", "program": "dft", "energy_above_hull_meV_per_atom": 83, "magnetic_order": "none"}, "notes_on_the_results": {"notes": ["The plasma frequency is 3.55 eV in the ab plane and 6.09 along c, with a root mean square of 4.55. On their own k-mesh, these sums have 0.59 states per eV and atom at the Fermi level.", "The resistivity times λ is 17.8 × 10⁻¹⁶ Ω m² in the ab plane and 7.74 along c, with a harmonic mean of 12.4."]}, "run_times": {"this_property": ["r²SCAN single point with band energies (12 atoms, 320 k-points, bands at 48 k-points): 13 s on 4 vCPUs (AMD EPYC).", "r²SCAN single point with band energies, 8 runs (12 atoms, 320 k-points): from 7 s (bands at 105 k-points) to 28 s (bands at 1,440 k-points) on 16 vCPUs (AMD EPYC), summing to 1.9 min.", "BoltzTraP2, band interpolation and Boltzmann transport, 5 runs (12 atoms): from 5 s (6 bands, 48 irreducible k-points) to 21 s (7 bands, 1,440 irreducible k-points) on 4 vCPUs (AMD EPYC), summing to 47 s.", "Together these used 34 vCPU-minutes."]}}